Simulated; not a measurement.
{"formula": "MgHg3S4", "space_group": "P-43m", "property": "Seebeck coefficient against doping and temperature", "of": {"carriers": "holes"}, "method": {"name": "Boltzmann equation at a constant relaxation time, on r²SCAN's bands with spin–orbit coupling and without rVV10", "program": "The DFT code and BoltzTraP2 26.3.1", "known_error": "In our tests on 18 doped crystals with gaps under 1 eV in r²SCAN, it missed 76 measured coefficients by 24 μV/K in the median, and nine in ten by under 100."}, "notes": ["BoltzTraP2 interpolated the bands from 140 k-points that symmetry leaves distinct, and misses further points near the edges by about 2 meV.", "Each mass is that of one parabolic band with as many holes and the same conductivity or Seebeck coefficient. Those are of the holes alone, and count the undoped crystal's own among them.", "While one sign of carrier conducts, the coefficient depends on how the relaxation time changes with energy, and not on its length. The second set of values has scattering in proportion to the density of states, which in doped crystals missed measurements by more, nearly always falling short, and sometimes had the wrong sign.", "Doping only moves the Fermi level in the static crystal's bands, which is crude at 10²¹ per cm³. Phonon drag and polarons are left out, and whether the crystal can be so doped or so heated isn't calculated.", "The remaining notes are on the crystal's structure and ground state.", "Without spin–orbit coupling, a narrow gap in r²SCAN+rVV10 of a compound of Sb, Te, Hg or Tl can be too wide as well as too narrow."], "caution": "Some of these results are doubtful; see the notes after them.", "values": {"net_doping_per_cm3": [1e+18, 1e+19, 1e+20, 1e+21], "seebeck_coefficient_microvolt_per_K": {"300 K": [621, 424, 232, 76], "600 K": [706, 511, 315, 135], "900 K": [177, 548, 364, 175]}, "seebeck_coefficient_with_scattering_by_density_of_states_microvolt_per_K": {"300 K": [549, 354, 180, 49], "600 K": [408, 454, 263, 92], "900 K": [-460, -53, 300, 127]}, "conductivity_over_relaxation_time_1e18_per_ohm_m_s": {"300 K": [0.027, 0.27, 2.7, 28], "600 K": [0.027, 0.27, 2.7, 27], "900 K": [0.053, 0.27, 2.6, 25]}, "undoped_seebeck_coefficient_microvolt_per_K": {"600 K": -462, "900 K": -288}, "undoped_seebeck_coefficient_with_scattering_by_density_of_states_microvolt_per_K": {"600 K": -600, "900 K": -382}, "undoped_conductivity_over_relaxation_time_1e18_per_ohm_m_s": {"600 K": 0.0036, "900 K": 0.078}, "undoped_carriers_of_each_sign_per_cm3": {"600 K": 1.6e+16, "900 K": 3.8e+17}, "fermi_level_below_the_valence_band_top_eV": {"300 K": [-0.11, -0.05, 0.02, 0.14], "600 K": [-0.28, -0.17, -0.04, 0.13], "900 K": [-0.47, -0.3, -0.12, 0.1]}, "conductivity_mass_in_electron_masses": {"300 K": [1.1, 1.1, 1.0, 1.0], "600 K": [1.0, 1.0, 1.0, 1.1], "900 K": [1.1, 1.1, 1.1, 1.1]}, "seebeck_mass_in_electron_masses": {"300 K": [2.7, 2.7, 2.7, 2.6], "600 K": [2.7, 2.7, 2.7, 2.6], "900 K": [2.6, 2.6, 2.6, 2.6]}, "highest_power_factor_over_relaxation_time_1e10_W_per_m_K2_s": {"300 K": 18, "600 K": 49, "900 K": 78}, "doping_at_that_power_factor_per_cm3": {"300 K": 4e+20, "600 K": 1e+21, "900 K": 1e+21}, "seebeck_coefficient_at_that_power_factor_microvolt_per_K": {"300 K": 131, "600 K": 138, "900 K": 175}, "gap_of_these_bands_eV": 0.77}, "structure": {"cell": {"a": 5.83}, "sites": [["Mg", "1a", 0, 0, 0], ["Hg", "3c", 0, 0.5, 0.5], ["S", "4e", 0.2422, 0.2422, 0.2422]], "relaxed_in": "r²SCAN+rVV10", "starting_structure": "a calculated one from the Alexandria database"}, "ground_state": {"method": "r²SCAN+rVV10", "program": "dft", "energy_above_hull_meV_per_atom": 54, "magnetic_order": "none"}, "notes_on_the_results": {"notes": ["The undoped crystal's own electrons and holes change the coefficient by 10 μV/K or more up to 10¹⁹ per cm³ at 900 K, and the second set's often at heavier doping and lower temperature too. Those values hang on the gap, and on giving electrons and holes the same relaxation time. r²SCAN usually makes a gap too narrow. HSE06 gives these bands a gap of 1.36 eV.", "The bands have a gap of 0.77 eV, against a gap of 0.81 eV without spin–orbit coupling.", "Within 0.3 eV of their top, the valence bands have maxima at Γ (one valley) and at Γ (one valley, shared by 2 bands, 0.04 eV lower).", "The undoped values hang on the gap, and the coefficient above all on the assumption that electrons and holes have the same relaxation time. At 600 K they hold only for a perfect crystal, since a real one's defects can outnumber so few carriers. At 300 K the gap is too wide for the sums to give them.", "The highest power factor is sought among the dopings of 10¹⁷ to 10²¹ per cm³ that give the coefficient the carriers' own sign, and leave the Fermi level within 0.5 eV of the gap. At 900 K it is still rising at one of those limits."]}, "run_times": {"this_property": ["r²SCAN single point, 2 runs (8 atoms): 7 s (54 k-points) and 13 s (256 k-points) on 4 vCPUs (Intel Xeon).", "r²SCAN single point with band energies, 2 runs (8 atoms, 108 k-points): 5 s (bands at 3 k-points) and 9 s (bands at 51 k-points) on 4 vCPUs.", "r²SCAN+SOC single point with band energies, 3 runs (8 atoms, 5×5×5 k-mesh): from 11 s (bands at 19 k-points) to 27 s (bands at 69 k-points) on 16 vCPUs (AMD EPYC), summing to 55 s.", "r²SCAN+SOC single point with band energies (8 atoms, 5×5×5 k-mesh, bands at 8 k-points): 23 s on 4 vCPUs (AMD EPYC).", "BoltzTraP2, band interpolation and Boltzmann transport (8 atoms, 14 bands, 140 irreducible k-points): 14 s on 4 vCPUs (AMD EPYC).", "BoltzTraP2, band interpolation and search for valleys (8 atoms, 14 bands, 140 irreducible k-points): 10 s on 4 vCPUs (AMD EPYC).", "Together these used 20 vCPU-minutes."]}}